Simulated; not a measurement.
{"formula": "Y2Mo4O15", "space_group": "P2_1/c", "property": "point defect", "of": {"defect": "interstitial H"}, "method": {"name": "HSE06 supercell at one k-point, with the atoms held where r²SCAN left them after a search in PBEsol, and corrected for its size", "program": "VASP 6.6.1, with our DFT code for the band gap and the permittivities, and pydefect 0.10.1 for the correction"}, "notes": ["Charges from +1 to −1 were calculated, in a supercell of 84 atoms whose images lie 11.0 Å apart. There, at one mean-value k-point, away from Γ, VASP relaxed eleven defect structures with PBEsol, and then, with r²SCAN, the best at each charge that the defect held. A relaxation stops, often at its first step in the second functional, once it is predicted to gain under 4 meV more in the first or 8 meV in the second, and that gain is counted. One that runs out of steps may have up to 50 meV left. The size correction (after Kumagai and Oba) uses a static permittivity of 8.0 to 9.1 by axis.", "Only its likeliest places were calculated, so a lower one may have been missed. Only the nearest neighbours are listed, so longer bonds may be left out.", "In such a compound of Mo, HSE06's gap may be too wide as well as too narrow, and the levels' depths err with it.", "The remaining notes are on the crystal's structure and ground state.", "In a wide-gap oxide of Ti, V, Nb, Ta, Mo or W, the gap in r²SCAN is typically 0 to 15% below the measured edge of absorption, by our tests."], "values": {"host_band_gap_eV": 4.8, "stable_charges": [1, 0], "further_charges_may_be_stable": true, "transition_levels": [{"charges": "+1/0", "above_valence_band_eV": 3.51, "below_conduction_band_eV": 1.29}]}, "structure": {"cell": {"a": 6.818, "b": 9.605, "c": 10.587, "beta": 105.27}, "sites": [["Y", "4e", 0.2892, 0.0231, 0.7246], ["Mo", "4e", 0.1196, 0.0962, 0.1551], ["Mo", "4e", 0.4195, 0.7435, 0.9893], ["O", "2a", 0, 0, 0], ["O", "4e", 0.0523, 0.0292, 0.2914], ["O", "4e", 0.1108, 0.2227, 0.6461], ["O", "4e", 0.2557, 0.6352, 0.3843], ["O", "4e", 0.2814, 0.6529, 0.0821], ["O", "4e", 0.3767, 0.0567, 0.1812], ["O", "4e", 0.3802, 0.168, 0.9006], ["O", "4e", 0.4791, 0.1266, 0.6039]], "relaxed_in": "r²SCAN", "starting_structure": "a measured one from the Crystallography Open Database"}, "ground_state": {"method": "r²SCAN", "program": "our DFT code", "energy_above_hull_meV_per_atom": 0, "magnetic_order": "none"}, "notes_on_the_results": {"notes": ["VASP then ran HSE06 on two of the defect's structures and on the perfect cell, with the atoms held. Those are the states that were stable in r²SCAN or might become so, and the hybrid hasn't tested any other charge. The valence-band top is the perfect cell's highest level, moved by r²SCAN's step from its k-point to the true top, and the gap of 4.8 eV is HSE06's by our DFT code.", "As the Fermi level rises through the gap, the defect's charge goes from +1 to 0. (+1/0) lies 3.51 eV above the valence-band top and 1.29 eV below the conduction-band bottom. No negative state was found to be stable in the gap (but no starting structure put a second electron into the first one's distortion).", "Counting from the valence-band top, the study from r²SCAN's energies, in the same gap, has (+1/0) at 2.94 eV. That study's energy at a charge of 0 isn't plain r²SCAN's, whose self-interaction tends to spread a carrier. The trapped electron's energy is taken from its orbital, as calculated in the same structure without that carrier.", "At a charge of +1, it has 1 O at 1.03 Å. At a charge of 0, with one unpaired electron and 86% of the atoms' spin on one Mo, it has 1 O at 0.98 Å.", "With self-interaction taken out, the study in r²SCAN traps an electron 1.86 eV from the conduction-band bottom, at a charge of 0. Methods can differ by half an eV or more on such a carrier, even on one structure."], "on_the_method": {"known_error": "This sort of defect wasn't checked systematically, but donors' levels deeper than 0.1 eV were 0.3 eV from measured ones on average, and anion vacancies' 0.5 eV."}}, "run_times": {"this_property": ["Our DFT code, r²SCAN single point (42 atoms, 20 k-points): 65 s on 4 vCPUs (Intel Xeon Platinum 8259CL).", "Our DFT code, HSE06 single point with band energies (42 atoms, 12 k-points, bands at 2 k-points): 2.4 min on 32 vCPUs (AMD EPYC).", "Our DFT code, r²SCAN single point with band energies (42 atoms, 36 k-points, bands at 4 k-points): 15 s on 16 vCPUs (AMD EPYC).", "Our DFT code, r²SCAN DFPT Γ-point phonons, permittivity and Born charges with their ground state (42 atoms, 20 k-points, further k-points of its own for the field's response): 2.8 min on 16 vCPUs (AMD EPYC).", "pydefect, finite-size charge corrections, 20 runs: 2 to 3 s each on 4 vCPUs, summing to 55 s.", "Its runs, timed or not, include those on the perfect crystal, and the semilocal search for the defect's structures."]}}